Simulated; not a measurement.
{"formula": "Ni2CrSe4", "space_group": "P-1", "property": "magnetic ground state among collinear orders", "method": {"name": "r²SCAN", "program": "dft", "known_error": "On metals of V to Ni other than oxides and halides in our tests, it told rightly whether a magnet has a net moment or is an antiferromagnet in 82 of 96, made strong magnets' net moments 14% too large on average, and gave moments to 13 of 22 that have no magnetic order. Its competing phases and elements may have used any of our builds. Put on one zero, their energies agreed within 0.13 meV per atom in nine of ten, but about one magnetic run in fifty ended in another state."}, "notes": ["The moments are spins alone, and a site's is that within a sphere whose radius is about 0.4 of its atom's shortest bond.", "A label such as Se2 counts that element's sites, in the structure's order.", "Plain r²SCAN's moments in the antiferromagnetic metals that we tested were about right where the measured ones are large, but 1 to 2 μB too high where those are about 2 μB or less. Plain r²SCAN also gives moments, small or large, to many metals that have no magnetic order.", "Without a U, r²SCAN can turn an insulating sulfide or selenide with moments into a metal, as r²SCAN did GaV₄S₈ in our tests, though most such metals had no gap in HSE06 either."], "caution": "Some of these results are doubtful; see the notes after them.", "values": {"magnetic_order": "antiferromagnetic", "kind_of_order_is_decided_in_this_method": true, "net_moment_μB_per_formula_unit": 0.0, "site_moments_μB": {"Ni": [0.97, -0.97], "Cr": [2.79, -2.79], "Se2": [0.11, -0.11]}, "list_of_orders": [{"order": "the ground state's order (spins opposed in none of the Cr–Cr pairs at 3.69 Å, all at 6.24 Å and none at 6.41 Å)", "energy_meV_per_magnetic_atom": -80}, {"order": "spins opposed in none of the Cr–Cr pairs at 3.69 Å, none at 6.24 Å and all at 6.41 Å", "energy_meV_per_magnetic_atom": -68}, {"order": "spins opposed in all of the Cr–Cr pairs at 3.69 Å, none at 6.24 Å and all at 6.41 Å", "energy_meV_per_magnetic_atom": -65}, {"order": "spins opposed in all of the Cr–Cr pairs at 3.69 Å, none at 6.24 Å and none at 6.41 Å", "energy_meV_per_magnetic_atom": -56}, {"order": "parallel spins", "energy_meV_per_magnetic_atom": 0}]}, "structure": {"cell": {"a": 3.692, "b": 6.409, "c": 6.241, "alpha": 63.41, "beta": 87.12, "gamma": 76.12}, "sites": [["Ni", "2i", 0.3194, 0.4637, 0.296], ["Cr", "1a", 0, 0, 0], ["Se", "2i", 0.1096, 0.7489, 0.4529], ["Se", "2i", 0.3938, 0.2568, 0.0378]], "relaxed_in": "r²SCAN", "starting_structure": "a calculated one from the Alexandria database"}, "ground_state": {"method": "r²SCAN", "program": "dft", "energy_above_hull_meV_per_atom": 56}, "notes_on_the_results": {"notes": ["By their coarse meshes of k-points, the list's energies can be several meV off.", "Another structure of this formula, one from Alexandria in space group Imma, lies 33 meV per atom below the crystal.", "Spins are opposed in all of the Cr–Ni pairs at 3.03 Å and in all of the Ni–Ni pairs at 3.19 Å. The spins form alternating (001) layers, 1.6 to 2.3 Å apart.", "This is the lowest state found from 23 collinear starts. The list's distances and energies, per Ni or Cr atom, are from rougher runs with fewer k-points, on one structure close to the final one. With the two compared states relaxed and with the full k-points, this state lies 23 meV per Ni or Cr atom below the state whose large Cr spins are parallel. The list leaves out further states, from −47 up."]}}